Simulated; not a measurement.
{"step": "AlF* + H* → Al* + HF*", "face": "CoAl(110)", "about": "Part of a network of reactions for the thermal atomic layer deposition of CoAl on itself. The slab was cut from the crystal at rev-vdW-DF2's lattice (a = 2.839 Å), and is 6.2 Å thick, with its lowest 50% of atoms held and Al and Co outermost. It's the face that NiAl and RhAl have lowest in rev-vdW-DF2, and its surface energy is 5% above that of CoAl's own lowest, (210), at the middle of the film's range of chemical potentials. In rev-vdW-DF2's tests of this slab with Cl, CO and an adatom, a finer k-mesh than the energies' moved an energy of adsorption by up to 0.02 eV (0.8%), a wider cell (where the site was the same) by 0.006 eV (0.3%), and more held layers by 0.04 eV (1.9%), where the percentages are of those energies' mean size. The clean slab has no moment in rev-vdW-DF2, but r²SCAN+rVV10 has a magnetic state that is 41 meV an atom lower, which isn't used.", "method": "Plane-wave PAW DFT in our DFT code. rev-vdW-DF2 made the structures and vibrations, from starts that learned potentials proposed, and r²SCAN+rVV10, optB88-vdW and RPBE are single points on those structures. optB88-vdW is close kin to rev-vdW-DF2, so their agreement shows little, and RPBE has no dispersion, so it binds large fragments too weakly. A star marks what is adsorbed. Each fragment is alone in its cell on a clean face, where a film that grows is crowded and rough. Energies are electronic, with no zero-point energy unless they say so. The slab is Al32Co32, with its lowest 32 atoms held, in a cell of 0.91 nm² by 22.5 Å, with a dipole correction. Its k-mesh is 2×2 shifted for structures and 3×3 shifted for energies, which are extrapolated from a Gaussian smearing of 0.2 eV. Each energy had a search for lower electronic states. rev-vdW-DF2's also tested for a magnet, and the other methods have spin only where it found one. Wavenumbers are with the slab held still, so by the reduced mass the stretch of a bond to one of its atoms is too low, by up to about half where that atom is much the lighter. Reactants and products are each at their lowest found, and apart, from runs that aren't among those timed here. Atoms count as bonded within 1.22 times the sum of their covalent radii plus 0.1 Å, and hollows of different stacking aren't told apart.", "search": "The learned potential PET-MAD began 18 scans and 40 guesses with the bonds half made, and refined the lowest, which it also tried at 24 other places. Another learned potential climbed from 32 copies of the lowest tops. DFT tried 3 of the lowest paths, and a lower one may exist. Moves between sites and conformers are taken to be faster than the step. One calculator jumped between all these structures, which is the likely cause of any warning on its trajectory's energy.", "known_errors": ["Against 15 barriers of small molecules on Ru, Rh, Ir and NiAl, derived from measurements (three are those of functionals that match molecular beams, one of them RPBE), the mean absolute error was 0.41 eV (46% of the mean size) in rev-vdW-DF2, 0.50 (55%) in r²SCAN+rVV10, 0.35 (39%) in optB88-vdW and 0.16 (18%) in RPBE. On average rev-vdW-DF2 put the 7 from the gas 0.56 eV (77%) too low, the 5 splittings on the surface 0.29 eV (31%) too low and the 3 recombinations 0.28 eV (22%) too high. In rev-vdW-DF2, 29 differences between them of over 0.2 eV (0.87 on average) were 58% off, and 86% had the right sign. So rev-vdW-DF2 missed our pass mark (0.2 eV and 25%, with differences under 50% off and 85% right in sign). RPBE met it. Trends between faces are barely tested. No measured case had a halogen, a precursor or a large ligand, or was on Mo or a silicide.", "In all 26 whole reactions that were checked against tabulated enthalpies (of metal halides, carbonyls and RuO₄), all four methods put the way from the gaseous precursor to the film too far uphill, by a mean 1.6 to 1.9 eV a molecule (47% to 57% of the mean size). Their spread doesn't show this error, and how it's shared among the steps is unknown.", "A random 162 steps were searched again on PET-MAD alone, about three times as hard and from another seed. In rev-vdW-DF2 its top was over 0.1 eV lower (about 14% of a typical barrier) in 24, and that much higher in 11. Only 10 of the lower ones were converged saddles that lead to the products, and those were at most 0.5 eV lower.", "As a test of the program alone, VASP made r²SCAN+rVV10 single points on the same structures for 1099 steps of smaller fragments without spin. Its barriers differed from our DFT code's by a mean 0.004 eV (0.6% of their mean size), and by at most 0.03."], "outcome": "The top is a saddle that was converged on DFT's forces, with a negative curvature along its mode. DFT relaxations from its two sides gave the structures before and after it. Those could stop at 0.05 eV/Å, so either may be a shelf and no true minimum.", "top_above_the_reactants_eV": {"rev-vdW-DF2": 2.7, "r²SCAN+rVV10": 2.99, "optB88-vdW": 2.71, "RPBE": 2.63, "range": "0.36 eV, 13% of their mean size (0.29 eV without RPBE)"}, "reaction_energy_eV": {"rev-vdW-DF2": 2.71, "r²SCAN+rVV10": 2.98, "optB88-vdW": 2.72, "RPBE": 2.64, "range": "0.34 eV, 12% of their mean size (0.27 eV without RPBE)", "signs": "agree"}, "rates": {"about": "By transition-state theory, at kT/h over the highest in free energy of the top and the two sides, with no tunnelling, diffusion or count of equivalent paths. Where two fragments meet, a constant is per site, and is to be multiplied by both coverages. The adsorbate's atoms vibrate harmonically on a rigid slab, with imaginary modes and those under 50 cm⁻¹ raised to that, which understates the entropy of what is loosely bound.", "°C": [200, 300, 400], "forward": {"rev-vdW-DF2_zero_point_change_to_the_top_eV": 0.05, "rev-vdW-DF2_prefactor_over_the_top_at_300_°C_per_s": "2.0e+13", "log10_rate_constant_per_s": {"rev-vdW-DF2": [-16.0, -10.8, -7.2], "r²SCAN+rVV10": [-19.1, -13.4, -9.3], "optB88-vdW": [-16.1, -10.9, -7.2], "RPBE": [-15.3, -10.2, -6.7], "range": [3.8, 3.2, 2.6], "range_without_RPBE": [3.1, 2.6, 2.1]}}, "backward": {"rev-vdW-DF2_zero_point_change_to_the_top_eV": -0.01, "rev-vdW-DF2_prefactor_over_the_top_at_300_°C_per_s": "2.0e+12", "log10_rate_constant_per_s": {"rev-vdW-DF2": [12.5, 12.5, 12.5], "r²SCAN+rVV10": [12.3, 12.3, 12.4], "optB88-vdW": [12.5, 12.5, 12.5], "RPBE": [12.5, 12.5, 12.4], "range": [0.2, 0.2, 0.1], "range_without_RPBE": [0.2, 0.2, 0.1]}}}, "in_rev-vdW-DF2": {"apart": {"AlF*": "Al to 2 Al and 2 Co", "H*": "H to 2 Co", "Al*": "Al to 2 Al and 2 Co", "HF*": "no bond to the slab"}, "along_the_path": {"before": {"eV_against_the_top_on_the_structures_mesh": -2.51, "parting_Al1–F2_Å": 1.66, "forming_F2–H3_Å": 2.79, "bonded": "Al to 2 Al and 2 Co; H to 1 Co"}, "top": {"eV_against_the_top_on_the_structures_mesh": 0.0, "parting_Al1–F2_Å": 4.46, "forming_F2–H3_Å": 0.95, "bonded": "Al to 2 Al and 2 Co"}, "after": {"eV_against_the_top_on_the_structures_mesh": -0.03, "parting_Al1–F2_Å": 5.82, "forming_F2–H3_Å": 0.96, "bonded": "Al to 2 Al and 2 Co"}}, "at_the_top": {"bonds_to_the_slab_Å": {"Al1–Co(s)": [2.3, 2.31], "Al1–Al(s)": [2.74, 2.74]}, "own_bonds_Å": {"F2–H3": 0.95}, "bader_charge_e": 0.76, "bader_charges_e": {"Al1": 0.86, "F2": -0.73, "H3": 0.63}, "work_function_eV": {"clean": 5.0, "with_it": 5.24}, "d_band_centre_of_the_bonded_atoms_when_clean_eV": -0.72, "largest_move_of_a_slab_atom_Å": 0.13, "wavenumbers_cm-1": "33i 24 94 174 183 235 290 315 3484", "structure_Å": "Al1 0.00 0.00 1.68; F2 2.50 3.40 3.14; H3 2.56 3.52 2.20; Al(s) 1.70 -1.21 -0.10; Al(s) -1.71 1.20 -0.10; Co(s) -0.83 -1.17 -0.13; Co(s) 0.82 1.16 -0.14"}}, "run_times": ["a search for a fragment's poses with the learned potential PET-MAD (66 atoms): 99 s on 16 vCPUs (AMD EPYC).", "a search for a step's saddles with the learned potential PET-MAD (67 atoms): 1,360 s on 16 vCPUs (AMD EPYC).", "rev-vdW-DF2 search for a saddle and its ends in our DFT code, with the learned potential PET-MAD choosing the steps (67 atoms): 1,910 s on 16 vCPUs (Intel Xeon).", "rev-vdW-DF2 relaxation of a slab in our DFT code (64 atoms): 17 s on 16 vCPUs (AMD EPYC).", "rev-vdW-DF2 single point on a slab in our DFT code, with a search for lower electronic states, 3 runs (64 to 67 atoms): 11 to 611 s each on 16 vCPUs (AMD EPYC, Intel Xeon).", "r²SCAN+rVV10 single point on a slab in our DFT code, with a search for lower electronic states, 2 runs (64 to 67 atoms): 62 to 131 s each on 16 vCPUs (AMD EPYC, Intel Xeon).", "optB88-vdW single point on a slab in our DFT code, with a search for lower electronic states, 2 runs (64 to 67 atoms): 23 to 37 s each on 16 vCPUs (AMD EPYC, Intel Xeon).", "RPBE single point on a slab in our DFT code, with a search for lower electronic states, 2 runs (64 to 67 atoms): 15 to 22 s each on 16 vCPUs (AMD EPYC).", "searches for saddles and their ends with a learned potential, and not DFT (67 atoms): 65 s on one shared H100.", "rev-vdW-DF2 force constants of an adsorbate by finite differences in our DFT code (67 atoms): 155 s on 16 vCPUs (AMD EPYC)."]}